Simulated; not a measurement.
{"formula": "CsPuSbO6", "space_group": "Imma", "property": "band gap", "method": {"name": "HSE06, without phonons or spin–orbit coupling", "program": "dft", "known_error": "We have no test on such magnets, and in our tests on four magnetic dioxides of actinides HSE06 missed the measured gap by 0.3 eV on average."}, "notes": ["HSE06 with spin–orbit coupling isn't set up here for magnets.", "Spin–orbit coupling, which is left out, splits a partly filled f shell, and may change this gap markedly.", "Coordinates of k are in the reciprocal axes of the conventional cell.", "The remaining notes are on the crystal's structure and ground state.", "A partly filled 5f shell has several states in r²SCAN, and a calculation can end in one that is up to 0.1 eV per atom above the lowest, with another gap and another ranking of the magnetic orders.", "r²SCAN puts the filled 5f levels of plutonium too high and the empty ones too low, so the real gap may be much wider than r²SCAN's, as it was by 1.5 to 2 eV in our tests of three dioxides.", "The ground state's two gaps alone don't show whether spin–orbit coupling has inverted the bands.", "r²SCAN can choose the wrong magnetic order, or give one to a crystal that really has none."], "caution": "The crystal's structure or ground state is in some doubt; see the notes after the results.", "structure": {"cell": {"a": 7.283, "b": 7.791, "c": 10.726}, "sites": [["Cs", "4e", 0, 0.25, 0.6181], ["Pu", "4a", 0, 0, 0], ["Sb", "4c", 0.25, 0.25, 0.25], ["O", "4e", 0, 0.25, 0.3172], ["O", "4e", 0, 0.25, 0.9298], ["O", "16j", 0.1964, 0.066, 0.1262]], "relaxed_in": "r²SCAN", "starting_structure": "a calculated one from the Alexandria database"}, "values": {"band_gap_eV": 2.38, "gap_type": "indirect", "valence_top_at": "zone-boundary point k = (0, 0.5, 0.5)", "conduction_bottom_at": "zone-boundary point k = (0, 0, 1)", "least_direct_gap_eV": 2.47, "least_direct_gap_at": "zone-boundary point k = (0, 0, 1)", "band_gap_with_spin_orbit_eV": null}, "ground_state": {"method": "r²SCAN", "program": "dft", "energy_above_hull_meV_per_atom": 40, "band_gap_eV": 0.71, "band_gap_with_spin_orbit_eV": 0.44, "magnetic_order": "antiferromagnetic"}, "notes_on_the_results": {"notes": ["The remaining notes are on the crystal's structure and ground state.", "The ground state's moments on plutonium are the spins alone, without the orbital moments that spin–orbit coupling brings. The real moments on plutonium, and their order, may be quite different, or they may vanish."]}, "run_times": {"this_property": ["HSE06 single point with band energies, 2 runs (18 atoms, 3×3×3 k-mesh, spin-polarised): 8.3 min (bands at 5 k-points) and 24 min (bands at 6 k-points) on 16 vCPUs (Intel Xeon).", "PBEsol+U single point, 2 runs (18 atoms, 2×2×2 k-mesh, spin-polarised): 11 to 13 s each on 4 vCPUs (AMD EPYC).", "PBEsol+U search for the lowest filling of the orbitals (18 atoms, 2×2×2 k-mesh, spin-polarised, light settings): 78 s on 4 vCPUs (AMD EPYC).", "Together these used 8.7 vCPU-hours."]}}